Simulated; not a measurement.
{"formula": "W", "space_group": "Im-3m", "property": "thermal expansion", "method": {"name": "the quasi-harmonic approximation to first order (Grüneisen's relation), by finite displacements in r²SCAN", "program": "The DFT code for the forces and stresses, with our own scripts for the phonons and their sums", "known_error": "In our test of r²SCAN on 24 metals, mostly elements, the mean coefficient near 300 K was typically 10% from the measured one, and nine in ten were within 27%."}, "notes": ["The phonons are frozen waves at 8 special wavevectors, in supercells of up to 6 atoms, with the crystal pulled and pushed by up to 0.8%.", "The modes and the stiffness are kept as at 0 K, so above 300 K a real crystal's coefficient usually rises further than these do.", "The full quasi-harmonic approximation, which lets the crystal soften as it swells, is no surer than the first order. Here it takes each frequency as a straight line in the strain, which raised its value by 1 to 8% in our test on seven cubic crystals.", "In our test, a finer set of wavevectors typically moved the Grüneisen parameter of a group of modes by under 0.1, but by up to 0.4, and its mean frequency by up to 6%.", "Left out are defects, melting and other changes of phase, and any anharmonicity beyond the modes' shift with strain.", "The electrons are smeared by 0.25 eV, which weakens any anomaly that comes from the Fermi surface.", "A mean coefficient is over the directions, and at one temperature unless a range is named. The bulk moduli are Reuss's bound. Those at 0 and 300 K are the static lattice's at those temperatures' volumes, so they have only the softening that comes from swelling. The modes are grouped by frequency, and their Grüneisen parameters are weighted by heat capacity. Those, the thermal pressures and any compliances are at the volume of 0 K with zero-point motion, and the mean coefficient is the thermal pressure over three times the modulus there.", "The values leave out spin–orbit coupling."], "structure": {"cell": {"a": 3.169}, "sites": [["W", "2a", 0, 0, 0]], "relaxed_in": "r²SCAN", "starting_structure": "a measured one from the Crystallography Open Database"}, "values": {"mean_linear_expansion_at_300_K_1e-6_per_K": 4.2, "mean_linear_expansion_by_temperature_1e-6_per_K": {"100 K": 2.8, "200 K": 3.9, "300 K": 4.2, "400 K": 4.3, "500 K": 4.4, "700 K": 4.4, "1000 K": 4.4, "1300 K": 4.5}, "mean_linear_expansion_from_300_to_1000_K_1e-6_per_K": 4.4, "fully_quasi_harmonic_expansion_at_300_K_1e-6_per_K": 4.3, "mean_gruneisen_parameter_at_300_K": 1.61, "mean_frequency_by_third_of_the_modes_cm-1": {"lowest": 125, "middle": 165, "highest": 200}, "gruneisen_parameter_by_third_of_the_modes": {"lowest": 1.4, "middle": 1.6, "highest": 1.9}, "part_of_mean_expansion_by_third_of_the_modes_1e-6_per_K": {"lowest": 1.3, "middle": 1.4, "highest": 1.6}, "thermal_pressure_at_300_K_MPa_per_K": 4.0, "zero_point_swelling_percent_of_volume": 0.16, "volume_at_300_K_Å3_per_atom": 15.98, "density_at_300_K_g_per_cm3": 19.11, "static_bulk_modulus_GPa": 320, "bulk_modulus_at_0_K_GPa": 318, "bulk_modulus_at_300_K_GPa": 315, "heat_capacity_at_constant_pressure_at_300_K_J_per_K_mol_atoms": 24.1, "specific_heat_at_300_K_J_per_g_K": 0.131, "electrons_part_of_heat_capacity_J_per_K_mol_atoms": 0.3}, "measured": ["The measured bulk modulus is 310.6 GPa, at 25 °C, by ultrasonic pulse superposition, on a single crystal (Katahara, thesis, 1977).", "The measured heat capacity is 24.35 J/(K·mol of atoms), at 300 K, from several sets of measurements (assessed by White and Collocott, Journal of Physical and Chemical Reference Data, 1984).", "The measured linear thermal expansion is 4.49 × 10⁻⁶/K, at 293 K, from a compilation of the literature (assessed by Corruccini and Gniewek, NBS Monograph 29, 1961).", "Measured: Grüneisen parameter 1.7 (298 K, thermal expansion).", "Measured: Grüneisen parameter 1.62 (derived from expansion, compressibility and heat capacity).", "Measured: Grüneisen parameter 1.65 (298 K, ultrasonic bulk modulus with handbook expansion and heat capacity).", "Measured: bulk modulus 311 GPa (bcc).", "Measured: bulk modulus 323 GPa (bcc).", "Measured: bulk modulus 323 GPa.", "Measured: density 19.3 g/cm³ (bcc, wire).", "Measured: density 19.3 g/cm³ (cubic).", "Measured: density 19.4 g/cm³ (298 K).", "Measured: heat capacity 24.6 J/(mol K) (at STP).", "Measured: heat capacity 24.6 J/(mol K), or 24.6 J/(K·mol of atoms) (at STP).", "Measured: linear thermal expansion coefficient 4.5 10⁻⁶/K (α, bcc).", "Measured: linear thermal expansion coefficient 4.6 10⁻⁶/K (wire).", "Measured: linear thermal expansion coefficient 4.6 10⁻⁶/K (α).", "Measured: volume 15.85 Å³/atom (diffraction)."], "ground_state": {"method": "r²SCAN", "program": "dft", "energy_above_hull_meV_per_atom": 0, "magnetic_order": "none"}, "notes_on_the_results": {"notes": ["The wavevectors were chosen by the learned potentials PET-OMAD and PET-MAD, which give 5.2 and 5.7 × 10⁻⁶/K for the mean coefficient, on structures that the potentials relaxed and DFT didn't. In our tests such a set typically missed a denser one's mean coefficient by 1%, and one time in ten by 4%.", "No mode at these wavevectors has a negative Grüneisen parameter.", "In DFT the crystal passes our test of stability at the wavevectors that give these numbers, near the volume that zero-point motion gives it. It is stable throughout the zone in the learned potentials PET-OMAD, PET-MAD and PET-OMat, on structures that the potentials relaxed and DFT didn't.", "A separate calculation of its harmonic spectrum, by frozen waves, found no imaginary mode at its own wavevectors."]}, "run_times": {"this_property": ["The learned potential PET-OMAD, relaxation, and quasi-harmonic phonons in supercells (1-atom unit cell): 25 s on 4 vCPUs (AMD EPYC).", "The learned potential PET-MAD, relaxation, and quasi-harmonic phonons in supercells (1-atom unit cell): 33 s on 4 vCPUs (AMD EPYC).", "The learned potential PET-OMat, relaxation, and quasi-harmonic phonons in supercells (1-atom unit cell): 26 s on 4 vCPUs (AMD EPYC).", "r²SCAN single point, 24 runs: from 2 s (1 atom, 25×25×25 k-mesh) to 32 s (6 atoms, 288 k-points) on 4 vCPUs, summing to 6.3 min.", "Together these used 31 vCPU-minutes."]}}